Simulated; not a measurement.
{"formula": "Ba5P3H", "space_group": "P6_3/mcm", "property": "band gap under pressure", "method": {"name": "r²SCAN+rVV10, from cells of slightly less and more volume with the shape and atoms relaxed, at 0 K", "program": "dft", "known_error": "In our tests of r²SCAN on nine mostly stiff crystals without moments, the gap's dE/d ln V was on average 1.0 eV from the measured one and its dE/dP 7 meV per GPa, though a soft crystal's error per GPa can be many times that."}, "caution": "Some of these results are doubtful; see the notes after them.", "values": {"gap_slope_with_pressure_meV_per_GPa": -24.9, "gap_slope_with_log_volume_eV": 0.89, "least_direct_gap_slope_with_log_volume_eV": 0.89, "hydrostatic_bulk_modulus_GPa": 35.6}, "structure": {"cell": {"a": 9.232, "c": 7.419}, "sites": [["Ba", "4d", "1/3", "2/3", 0], ["Ba", "6g", 0.2522, 0, 0.25], ["P", "6g", 0.6062, 0, 0.25], ["H", "2b", 0, 0, 0]], "relaxed_in": "r²SCAN+rVV10", "starting_structure": "a guess, made by putting other elements into another crystal's structure, and relaxing or resizing it with learned potentials"}, "ground_state": {"method": "r²SCAN+rVV10", "program": "dft", "energy_above_hull_meV_per_atom": 0, "band_gap_eV": 0.98, "magnetic_order": "none"}, "notes_on_the_results": {"notes": ["With 2% less and more volume (steps of 0.02 in ln V), and the shape and atoms relaxed, the pressure changes by +0.74 and −0.68 GPa, which is a bulk modulus of 35.6 GPa. Each 1% of volume changes a by 0.18% and c by 0.64%.", "The r²SCAN+rVV10 gap changes by −17 meV when squeezed and by +18 meV when stretched, so dE/d ln V is 0.89 eV and dE/dP is −24.9 meV per GPa.", "The gap stays direct, so the least direct gap has nearly the same slope.", "Its elastic constants didn't settle whether the structure is mechanically stable, and these results are for it with its symmetry kept.", "A slope of under 1 eV in the volume is within the method's error, so even its sign is unsure.", "The remaining notes are on the crystal's structure and ground state.", "At its size, the gap in r²SCAN+rVV10 is typically 20 to 40% too narrow, by our tests, and can be under half the real one."]}, "run_times": {"this_property": ["r²SCAN+rVV10 relaxation in a fixed cell, 5 runs (18 atoms, 80 k-points): from 11 s (1 step) to 19 s (3 steps) on 16 vCPUs (Intel Xeon), summing to 74 s.", "r²SCAN+rVV10 single point with band energies, 3 runs (18 atoms, bands at 18 k-points): from 10 s (80 k-points) to 12 s (4×4×4 k-mesh) on 16 vCPUs (Intel Xeon), summing to 34 s.", "Together these used 29 vCPU-minutes."]}}